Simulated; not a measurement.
{"formula": "C4H12AlF5N10", "space_group": "Fdd2", "property": "band gap", "method": {"name": "HSE06, without phonons or spin–orbit coupling, but for the values that name the coupling", "program": "dft", "known_error": "In our tests on ten ionic halides to which it gave 4 to 6 eV, HSE06 was 1.1 to 2.6 eV narrower than the measured band gap."}, "notes": ["Coordinates of k are in the reciprocal axes of the conventional cell."], "structure": {"cell": {"a": 20.554, "b": 29.51, "c": 3.637}, "sites": [["Al", "8a", 0, 0, -0.0203], ["C", "16b", 0.0628, 0.1878, 0.7825], ["C", "16b", 0.0971, 0.1246, 0.5306], ["N", "16b", 0.0151, 0.1589, 0.8264], ["N", "16b", 0.0369, 0.1196, 0.6592], ["N", "16b", 0.0611, 0.2323, 0.8793], ["N", "16b", 0.1145, 0.168, 0.6044], ["N", "16b", 0.1174, 0.3436, 0.6128], ["H", "16b", 0.0133, 0.0901, 0.7254], ["H", "16b", 0.0252, 0.2388, 1.0636], ["H", "16b", 0.0701, 0.3489, 0.5383], ["H", "16b", 0.1045, 0.2465, 0.9572], ["H", "16b", 0.0943, 0.4332, 0.746], ["H", "16b", 0.1109, 0.0647, 0.267], ["F", "8a", 0, 0, 0.479], ["F", "16b", 0.0335, 0.4436, 0.4784], ["F", "16b", 0.0806, 0.0226, 0.9764]], "relaxed_in": "r²SCAN+rVV10", "starting_structure": "a measured one from the Crystallography Open Database"}, "values": {"band_gap_eV": 5.72, "gap_type": "indirect", "valence_top_at": "zone-boundary point k = (0.5, 0.5, 0.5)", "conduction_bottom_at": "Γ", "least_direct_gap_eV": 5.86, "least_direct_gap_at": "zone-boundary point k = (0.5, 0.5, 0.5)", "band_gap_with_spin_orbit_eV": 5.72}, "ground_state": {"method": "r²SCAN+rVV10", "program": "dft", "energy_above_hull_meV_per_atom": 85, "band_gap_eV": 4.73, "magnetic_order": "none"}, "notes_on_the_results": {"notes": ["Spin–orbit coupling doesn't change the gap in r²SCAN on this structure, and so is taken not to change HSE06's."]}, "run_times": {"this_property": ["HSE06 single point (64 atoms, 24 k-points): 42 s on 32 vCPUs (AMD EPYC).", "r²SCAN single point, 2 runs (64 atoms): 22 s (40 k-points) and 27 s (80 k-points) on 16 vCPUs (AMD EPYC).", "r²SCAN single point with band energies, 2 runs (64 atoms, 40 k-points): 26 s (bands at 14 k-points) and 35 s (bands at 31 k-points) on 16 vCPUs (AMD EPYC).", "r²SCAN+SOC single point with band energies (64 atoms, 40 k-points, with a search for the band edges over many further k-points): 3.1 min on 16 vCPUs (AMD EPYC).", "Together these used 1.7 vCPU-hours.", "Of these, the runs added for a study of the band edges with spin–orbit coupling (methods run: r²SCAN, r²SCAN+SOC) used 79 vCPU-minutes.", "A calculation may also rest on runs that weren't added for it."]}}